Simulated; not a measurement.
{"formula": "Na2MgHfTe4", "space_group": "P2/m", "property": "electric field gradients and quadrupole couplings", "method": {"name": "r²SCAN+rVV10", "program": "dft", "known_error": "In our tests on 74 crystals, 83 quadrupole couplings of various elements lay typically 10% from the measured ones, and within 25% four times in five, though small ones can be far off."}, "notes": ["The gradients are for atoms at rest. Vzz is the tensor's principal value of largest size. A coupling is the size of eQVzz/h, for the isotope's tabulated quadrupole moment Q (Stone, IAEA, INDC(NDS)-0833, 2021). A site's number counts its element's sites in the structure's order.", "Spin–orbit coupling is left out, which can move the gradients at and beside Hf and Te. In our tests it moved some heavy elements' by next to nothing, and Bi's in Bi₂Se₃ by over half.", "The remaining notes are on the crystal's structure and ground state.", "The ground state's two gaps alone don't show whether spin–orbit coupling has inverted the bands.", "Without spin–orbit coupling, a narrow gap in r²SCAN+rVV10 of a compound of Sb, Te, Hg or Tl can be too wide as well as too narrow.", "With spin–orbit coupling a gap in r²SCAN+rVV10 is usually too narrow, unless the bands are inverted, so it needn't be nearer the real one than the gap without."], "values": {"sites": {"Na1": {"Vzz_1e21_V_per_m2": -0.184, "asymmetry": 0.28, "Vzz_axis": "towards a neighbouring Te", "isotope": "23Na", "quadrupole_coupling_size_MHz": 0.462, "highest_NQR_line_MHz": 0.234}, "Na2": {"Vzz_1e21_V_per_m2": -0.139, "asymmetry": 0.03, "Vzz_axis": "at 65° to its shortest bond (to Te)", "isotope": "23Na", "quadrupole_coupling_size_MHz": 0.349, "highest_NQR_line_MHz": 0.175}, "Mg": {"Vzz_1e21_V_per_m2": 0.63, "asymmetry": 0.13, "isotope": "25Mg", "quadrupole_coupling_size_MHz": 3.04, "highest_NQR_line_MHz": 0.91}, "Hf": {"Vzz_1e21_V_per_m2": -9.04, "asymmetry": 0.47, "isotope": "177Hf", "quadrupole_coupling_size_MHz": 736, "highest_NQR_line_MHz": 154}, "Te1": {"Vzz_1e21_V_per_m2": 5.11, "asymmetry": 0.33}, "Te2": {"Vzz_1e21_V_per_m2": -11.0, "asymmetry": 0.41}}}, "structure": {"cell": {"a": 7.329, "b": 4.193, "c": 7.767, "beta": 108.12}, "sites": [["Na", "1a", 0, 0, 0], ["Na", "1e", 0.5, 0.5, 0], ["Mg", "1f", 0, 0.5, 0.5], ["Hf", "1g", 0.5, 0, 0.5], ["Te", "2m", 0.2454, 0, 0.7193], ["Te", "2n", 0.2661, 0.5, 0.2763]], "relaxed_in": "r²SCAN+rVV10", "starting_structure": "a calculated one from the Alexandria database"}, "ground_state": {"method": "r²SCAN+rVV10", "program": "dft", "energy_above_hull_meV_per_atom": 13, "magnetic_order": "none"}, "run_times": {"this_property": ["r²SCAN+rVV10 single point with electric field gradients (8 atoms, 168 k-points): 38 s on 4 vCPUs (Intel Xeon)."]}}